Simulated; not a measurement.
{"property": "hyperfine couplings of a paramagnetic defect, as ESR and ENDOR would see them", "host": "quartz-type GeO₂", "formula": "GeO2", "defect": "Y on a site of Ge", "symbol": "Y_Ge", "charge": 0, "spin_S": "1/2", "method": "Every coupling is calculated by DFT, and not measured, in the plane-wave PAW program VASP 6.6.1 (a patched build), with the tensors as in Szász, Hornos, Marsman and Gali (Phys. Rev. B 88, 075202). Each is under its method's name: the screened hybrid HSE06; DD-PBE0, an unscreened hybrid with a share of 1/ε∞ = 0.339 of exact exchange (with ε∞ from r²SCAN in our DFT code); the meta-GGA r²SCAN; or the GGA PBEsol. With less exact exchange a trapped carrier tends to spread further. The cell has 126 sites, on r²SCAN's lattice from our DFT code, with the Γ point alone, a cutoff of 400 eV and the PAW files Ge_d_GW, O and Y_sv. The starting structure and the spin came from an earlier search over sites, shapes and spins, in r²SCAN and HSE06 in our DFT code. HSE06 relaxed it at that spin, aiming at forces under 0.05 eV/Å. Each method was then made self-consistent at that one structure and spin, from HSE06's orbitals. The contact term includes VASP's perturbative term for the core's polarisation at O, which VASP finds with a GGA's potential in every method. It leaves out the frozen core's polarisation at Ge and Y. The calculation is scalar-relativistic, with no spin–orbit coupling, and so has no g shift and no orbital term. It has no vibrations either. Nuclear spins, moments and abundances are from EasySpin's table, after Stone (IAEA INDC(NDS)-0658 and 0650).", "lab_check": "For nuclei other than transition-metal guests' own, the method passed its check against 73 measured couplings of 45 centres: HSE06's median error in a coupling's size was 7%, with 65 within 30%. DD-PBE0's was 7%, r²SCAN's 10% and PBEsol's 19%. HSE06's median error in 16 measured quadrupole couplings' sizes was 8%, and 58 of 71 centres had the point group of their source's model. Signs weren't checked, and many of the measured values were read from abstracts or from others' tables. Another 8 measured centres have no finished calculation.", "known_error": "In tests in HSE06 on a few centres, the largest coupling of the atom with the most spin changed by up to 7% in a cell twice as large (5 centres, in SiC, AlN, Si₃N₄ and HfO₂), by up to 3% with a higher cutoff and finer grids (9 centres), and by under 1% when relaxed further (10). In the first two of those tests, weaker couplings changed by up to 11% and 6%. All of those were at the Γ point. For five more centres in smaller cells of InGaZnO₄, In₂O₃ and ZnO, three of them at a mean-value point, the higher cutoff and finer grids changed none by over 4%. In narrower gaps the spin reaches further, and the errors are larger: for Se⁺ in Si, in PBEsol, 512 sites on a mesh changed the nearest Si's coupling by about 20%, and a weaker one by over a factor of two. Each PAW file was tested on a few small radicals or free ions, against all-electron X2C in PySCF in the same functional, with the coupling's operator by our own code. Each isotope below has VASP's error in a for the worst test with s-like spin, and for the worst with pure p or d spin, whose a comes from polarisation alone, where there was such a test. Those errors are percentages of the all-electron HSE06 value, and a positive one lies on the side away from zero. With p or d spin, much of r²SCAN's and PBEsol's difference from HSE06 in a is this error in the core's treatment, so b and the atoms' spins compare the functionals more fairly. The field gradients weren't tested in that way. Quadrupole couplings of B, Zn, Ga, Ge and In may be somewhat off. Searching 61 defects again, with three times the random moves, found a lower state at 7 of their 183 stable charges (4%).", "definitions": "Couplings are for H = S·A·I, with the state's whole spin S, and include the sign of the isotope's magnetic moment. The isotropic part a is the contact term. The axial part b is half of the dipolar principal value of largest size, so an axial tensor has a + 2b along its axis and a − b across it. At g = 2, 28.0 MHz splits a line by 1 mT. Vzz is the electric field gradient's principal value of largest size, and η is |Vxx − Vyy|/|Vzz|. In the methods other than HSE06, b and Vzz are from the principal values whose axes lie nearest to HSE06's. An atom's spin is the net spin, in electrons, of all the space that is nearer to it than to any other atom, so a vacancy's is shared among its neighbours. The parts by angular momentum are those within its PAW sphere, which misses much of a diffuse orbital and can take in some of a neighbour's. Places are in Å from the defect's middle. They and the axes are in the Cartesian frame of the primitive cell below. A small v is a vacancy.", "notes": ["The search met a lower state, at this charge or another, in which the host had rearranged further or another defect had formed. That state wasn't taken as a start."], "structure_in_HSE06": {"in_words": "One Y lies 0.93 Å from a 4-fold site of Ge, with 6 O at 2.04 to 3.05 Å.", "atoms_as_element_x_y_z_spin": ["Y 0.00 0.00 0.00 -0.01", "O -0.70 1.37 -1.34 0.01", "O -0.54 -2.00 0.04 0.00", "O 1.83 0.22 0.97 0.05", "O 1.63 -0.61 -1.77 0.92"]}, "spin_on_all_atoms_by_element": {"HSE06": {"Ge": -0.01, "O": 1.02, "Y": -0.01}, "DD-PBE0": {"Ge": -0.01, "O": 1.02, "Y": -0.01}, "r²SCAN": {"Ge": -0.01, "O": 1.02, "Y": -0.01}, "PBEsol": {"Ge": -0.01, "O": 1.02, "Y": -0.01}}, "isotopes": {"⁸⁹Y": {"I": "1/2", "γ/2π_MHz/T": -2.095, "natural_abundance_percent": 100.0, "tests_on_radicals": {"with pure d spin": "none", "with s-like spin": {"all_electron_a_in_HSE06_MHz": -782, "VASP's_error_percent": {"HSE06": 3, "r²SCAN": 4, "PBEsol": 3}}, "VASP's_error_in_b_in_HSE06_percent": 8}}, "¹⁷O": {"I": "5/2", "γ/2π_MHz/T": -5.774, "Q_barn": -0.0256, "natural_abundance_percent": 0.038, "tests_on_radicals": {"with s-like spin": {"all_electron_a_in_HSE06_MHz": -275, "VASP's_error_percent": {"HSE06": 3, "r²SCAN": 15, "PBEsol": 6}}, "with pure p spin": {"all_electron_a_in_HSE06_MHz": -58.8, "VASP's_error_percent": {"HSE06": 5, "r²SCAN": 69, "PBEsol": 19}}, "VASP's_error_in_b_in_HSE06_percent": 2}}, "⁷³Ge": {"I": "9/2", "γ/2π_MHz/T": -1.49, "Q_barn": -0.19, "natural_abundance_percent": 7.73, "tests_on_radicals": {"with s-like spin": {"all_electron_a_in_HSE06_MHz": -209, "VASP's_error_percent": {"HSE06": -3, "r²SCAN": -4, "PBEsol": 0}}, "with pure p spin": {"all_electron_a_in_HSE06_MHz": -60.2, "VASP's_error_percent": {"HSE06": -12, "r²SCAN": -18, "PBEsol": 1}}, "VASP's_error_in_b_in_HSE06_percent": -1}}}, "about_the_shells": "No symmetry was imposed on the runs. The approximate point group has those of the crystal's operations that keep the nearby atoms within 0.07 Å (0.2 Å in a flexible network, if its bonds match), and the main spins and their couplings within 15%, in HSE06 or on a mesh if one was run. Spins and tensors are averaged over it, since the supercell and its k-point often have less symmetry than the defect. Where they split like nuclei by more than that, the group found is too low. A shell is the nuclei of one element that lie about as far from the defect's middle and whose principal values match within about 5% of the largest, by symmetry or by chance. Its values are their mean, and its place, neighbours and axis are those of one of them. Only the defect's own atoms, those with the most spin and the most strongly coupled are given, and none that lies nearly as close to the defect's image in the next cell. The values are for one frozen structure, whose spin can be gathered on fewer atoms than ESR finds. A real centre that hops or tunnels between like distortions shows their average, and one on another of the host's sites may differ.", "approximate_point_group": "C1", "shells": [{"nucleus": "⁸⁹Y", "count": 1, "role": "the defect's own", "place_Å": "0.00 0.00 0.00", "from_the_nearest_atom_with_the_most_spin_Å": 2.48, "neighbours": "6 O at 2.04 to 3.05 Å", "spin_on_each_atom": {"HSE06": -0.007, "DD-PBE0": -0.006, "r²SCAN": -0.009, "PBEsol": -0.008}, "spin_in_its_sphere_in_HSE06": {"s": -0.001, "p": -0.003, "d": -0.008}, "isotropic_a_MHz": {"HSE06": 4.85, "DD-PBE0": 4.83, "r²SCAN": 5.38, "PBEsol": 5.41}, "axial_b_MHz": {"HSE06": 0.06, "DD-PBE0": 0.07, "r²SCAN": 0.12, "PBEsol": 0.09}, "principal_values_in_HSE06_MHz": [4.97, 4.82, 4.78], "axis_of_b_in_HSE06": "-0.17 0.34 0.93"}, {"nucleus": "¹⁷O", "count": 1, "role": "the one with the most spin in HSE06", "place_Å": "1.63 -0.61 -1.77", "neighbours": "1 Ge at 1.81 Å and 1 Y at 2.48 Å", "spin_on_each_atom": {"HSE06": 0.925, "DD-PBE0": 0.951, "r²SCAN": 0.856, "PBEsol": 0.715}, "spin_in_its_sphere_in_HSE06": {"s": 0.012, "p": 0.725}, "isotropic_a_MHz": {"HSE06": -45.0, "DD-PBE0": -51.8, "r²SCAN": -95.0, "PBEsol": -21.6}, "core's_part_of_a_in_HSE06_MHz": 115, "axial_b_MHz": {"HSE06": -135, "DD-PBE0": -138, "r²SCAN": -126, "PBEsol": -103}, "principal_values_in_HSE06_MHz": [-314, 91.3, 87.9], "axis_of_b_in_HSE06": "0.63 0.00 0.78", "quadrupole_coupling_eQVzz/h_MHz": {"HSE06": -14.2, "DD-PBE0": -14.7, "r²SCAN": -12.9, "PBEsol": -9.66}, "η_in_HSE06": 0.81}, {"nucleus": "¹⁷O", "count": 1, "place_Å": "1.83 0.22 0.97", "from_the_nearest_atom_with_the_most_spin_Å": 2.87, "neighbours": "1 Ge at 1.70 Å and 1 Y at 2.08 Å", "spin_on_each_atom": {"HSE06": 0.047, "DD-PBE0": 0.03, "r²SCAN": 0.09, "PBEsol": 0.152}, "spin_in_its_sphere_in_HSE06": {"s": 0.002, "p": 0.042}, "isotropic_a_MHz": {"HSE06": -10.2, "DD-PBE0": -9.33, "r²SCAN": -16.5, "PBEsol": -9.72}, "core's_part_of_a_in_HSE06_MHz": 6.84, "axial_b_MHz": {"HSE06": -8.26, "DD-PBE0": -5.64, "r²SCAN": -14.9, "PBEsol": -23.0}, "principal_values_in_HSE06_MHz": [-26.7, -1.98, -1.86], "axis_of_b_in_HSE06": "-0.33 0.19 0.92", "quadrupole_coupling_eQVzz/h_MHz": {"HSE06": -5.8, "DD-PBE0": -5.97, "r²SCAN": -5.35, "PBEsol": -4.82}, "η_in_HSE06": 0.19}, {"nucleus": "⁷³Ge", "count": 1, "place_Å": "2.35 -2.15 -2.38", "from_the_nearest_atom_with_the_most_spin_Å": 1.81, "neighbours": "4 O at 1.73 to 1.81 Å", "spin_on_each_atom": {"HSE06": -0.008, "DD-PBE0": -0.008, "r²SCAN": -0.01, "PBEsol": -0.007}, "spin_in_its_sphere_in_HSE06": {"s": -0.006, "p": -0.014, "d": 0.005}, "isotropic_a_MHz": {"HSE06": 20.2, "DD-PBE0": 20.7, "r²SCAN": 20.0, "PBEsol": 18.4}, "axial_b_MHz": {"HSE06": 0.44, "DD-PBE0": 0.52, "r²SCAN": 0.44, "PBEsol": 0.3}, "principal_values_in_HSE06_MHz": [21.1, 19.8, 19.7], "axis_of_b_in_HSE06": "-0.51 0.81 0.29", "quadrupole_coupling_eQVzz/h_MHz": {"HSE06": -19.7, "DD-PBE0": -21.1, "r²SCAN": -16.5, "PBEsol": -12.5}, "η_in_HSE06": 0.67}, {"nucleus": "⁷³Ge", "count": 1, "place_Å": "2.48 1.73 1.40", "from_the_nearest_atom_with_the_most_spin_Å": 4.03, "neighbours": "4 O at 1.70 to 1.77 Å", "spin_on_each_atom": {"HSE06": 0.0, "DD-PBE0": 0.0, "r²SCAN": -0.001, "PBEsol": 0.0}, "spin_in_its_sphere_in_HSE06": {"d": 0.001}, "isotropic_a_MHz": {"HSE06": 1.31, "DD-PBE0": 0.85, "r²SCAN": 2.96, "PBEsol": 4.34}, "axial_b_MHz": {"HSE06": -0.07, "DD-PBE0": -0.06, "r²SCAN": -0.1, "PBEsol": -0.14}, "principal_values_in_HSE06_MHz": [1.42, 1.35, 1.16], "axis_of_b_in_HSE06": "0.49 0.87 -0.03", "quadrupole_coupling_eQVzz/h_MHz": {"HSE06": 32.2, "DD-PBE0": 33.6, "r²SCAN": 29.6, "PBEsol": 27.5}, "η_in_HSE06": 0.55}, {"nucleus": "⁷³Ge", "count": 1, "place_Å": "3.28 -4.53 -0.52", "from_the_nearest_atom_with_the_most_spin_Å": 4.43, "neighbours": "4 O at 1.73 to 1.74 Å", "spin_on_each_atom": {"HSE06": 0.0, "DD-PBE0": 0.0, "r²SCAN": 0.0, "PBEsol": 0.0}, "isotropic_a_MHz": {"HSE06": 0.77, "DD-PBE0": 0.71, "r²SCAN": 1.04, "PBEsol": 1.24}, "axial_b_MHz": {"HSE06": -0.02, "DD-PBE0": -0.01, "r²SCAN": -0.02, "PBEsol": -0.02}, "principal_values_in_HSE06_MHz": [0.8, 0.78, 0.74], "quadrupole_coupling_eQVzz/h_MHz": {"HSE06": 8.03, "DD-PBE0": 8.34, "r²SCAN": 7.37, "PBEsol": 6.89}, "η_in_HSE06": 0.77}, {"nucleus": "⁷³Ge", "count": 1, "place_Å": "-0.16 -2.61 -4.30", "from_the_nearest_atom_with_the_most_spin_Å": 3.69, "neighbours": "4 O at 1.74 Å", "spin_on_each_atom": {"HSE06": 0.0, "DD-PBE0": 0.0, "r²SCAN": 0.0, "PBEsol": 0.0}, "isotropic_a_MHz": {"HSE06": 0.6, "DD-PBE0": 0.51, "r²SCAN": 0.84, "PBEsol": 0.85}, "axial_b_MHz": {"HSE06": -0.05, "DD-PBE0": -0.05, "r²SCAN": -0.06, "PBEsol": -0.06}, "principal_values_in_HSE06_MHz": [0.67, 0.64, 0.5], "axis_of_b_in_HSE06": "0.39 0.64 0.67", "quadrupole_coupling_eQVzz/h_MHz": {"HSE06": 10.9, "DD-PBE0": 11.3, "r²SCAN": 10.0, "PBEsol": 9.53}, "η_in_HSE06": 0.95}], "agreement_between_methods": {"about": "Each is against HSE06. The overlap is 1 − Σ|s − s′|/Σ(|s| + |s′|) over all atoms, and is 1 where their spins are the same. The counts and the mean are over the shells above that have a principal value of 5 MHz or more in HSE06, and the mean is of the changes' sizes, in the principal value whose axis lies nearest to that of HSE06's largest.", "DD-PBE0": {"overlap_of_the_atoms'_spins": 0.97, "shells_with_the_same_sign_of_a": "3 of 3", "same_strongest_shell": true, "mean_change_in_the_largest_principal_value_percent": 10}, "r²SCAN": {"overlap_of_the_atoms'_spins": 0.93, "shells_with_the_same_sign_of_a": "3 of 3", "same_strongest_shell": true, "mean_change_in_the_largest_principal_value_percent": 28}, "PBEsol": {"overlap_of_the_atoms'_spins": 0.8, "shells_with_the_same_sign_of_a": "3 of 3", "same_strongest_shell": true, "mean_change_in_the_largest_principal_value_percent": 49}}, "host_crystal": {"space_group": "P3_121", "primitive_cell_Å": ["4.9873 0.0000 0.0000", "-2.4936 4.3191 0.0000", "0.0000 0.0000 5.6746"], "supercell_matrix": [[0, 1, -2], [2, -1, 0], [-3, -2, 0]], "nearest_image_Å": 12.4}, "run_times": ["a rough start in PBEsol or PBEsol+U, an HSE06 relaxation, and the couplings in HSE06 and then in the three other methods, in VASP (126 atoms): 6,022 s on 16 vCPUs (Intel Xeon)."]}